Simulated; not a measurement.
{"formula": "Nb2WMo6", "space_group": "C2/m", "property": "relaxed structure and formation energy", "method": {"name": "r²SCAN", "program": "dft", "known_error": "On alloys and other crystals with few anions or none in our tests, it missed measured formation enthalpies by 0.05 eV per atom and volumes by 1.5% on average. Its competing phases and elements may have used any of our builds. Put on one zero, their energies agreed within 0.13 meV per atom in nine of ten, but about one magnetic run in fifty ended in another state."}, "notes": ["A learned potential took the relaxation's first steps, and DFT finished it. No distortion of lower symmetry was looked for, except any that an order of spins or orbitals brings, so the crystal may be unstable against one.", "The values with spin–orbit coupling rest on a further run, with no atom moved. All the others leave it out.", "The hull is built from a list of measured and predicted phases of these elements, in the same method. Most of those were relaxed by a learned potential and then loosely by DFT, which in a few left the potential's cell as it was.", "In our tests the cohesive energies of 22 transition metals missed by 0.4 eV per atom on average, and a compound carries its elements' errors in proportion.", "The states at the Fermi level are averaged over about 0.1 eV.", "A label such as Mo1 counts that element's sites, in the structure's order.", "The formation energy is relative to bcc Nb, bcc W and bcc Mo.", "Our list of phases has no other structure of this formula, so none was compared."], "structure": {"cell": {"a": 13.137, "b": 4.493, "c": 5.278, "beta": 111.36}, "sites": [["Nb", "4i", 0.1127, 0, 0.5587], ["W", "2a", 0, 0, 0], ["Mo", "4i", 0.2223, 0, 0.1153], ["Mo", "4i", 0.3338, 0, 0.6702], ["Mo", "4i", 0.4451, 0, 0.2209]], "relaxed_in": "r²SCAN", "before_relaxation": {"source": "a calculated one from the Alexandria database", "space_group": "C2/m", "cell": {"a": 13.21, "b": 4.502, "c": 5.308, "beta": 111.35}, "sites": [["Nb", "4i", 0.1124, 0, 0.5584], ["W", "2a", 0, 0, 0], ["Mo", "4i", 0.2222, 0, 0.1151], ["Mo", "4i", 0.3336, 0, 0.6707], ["Mo", "4i", 0.4449, 0, 0.2203]]}}, "values": {"formation_energy_eV_per_atom": -0.069, "energy_above_hull_meV_per_atom": 19, "cohesive_energy_eV_per_atom": 6.14, "band_gap_eV": 0.0, "states_at_fermi_level_per_eV_per_atom": 0.48, "unenhanced_sommerfeld_coefficient_mJ_per_K2_per_mol_of_atoms": 1.13, "density_g_per_cm3": 10.82, "volume_Å3_per_atom": 16.12, "magnetic_order": "none", "formation_energy_with_spin_orbit_eV_per_atom": -0.066, "band_gap_with_spin_orbit_eV": 0.0, "states_at_fermi_level_with_spin_orbit_per_eV_per_atom": 0.48, "dimensions_of_bonding": 3, "is_polar": false, "nearest_neighbours_Å": {"Mo–Mo": 2.74, "Nb–Mo": 2.75, "W–Mo": 2.75}, "neighbours": {"Nb": "11 Mo (6 at 2.75 to 2.76 and 5 at 3.16 to 3.20 Å), 2 W at 2.78 and 3.18 Å and 1 Nb at 2.80 Å", "W": "10 Mo (4 at 2.75, 2 at 2.76 and 4 at 3.17 Å) and 4 Nb (2 at 2.78 and 2 at 3.18 Å)", "Mo1": "9 Mo (6 at 2.74 to 2.77 and 3 at 3.19 Å), 1 W at 2.76 Å and 4 Nb (1 at 2.76 and 3 at 3.16 Å)", "Mo2": "9 Mo (5 at 2.74 to 2.76 and 4 at 3.19 to 3.21 Å), 3 Nb (1 at 2.75 and 2 at 2.76 Å) and 2 W at 3.17 Å", "Mo3": "8 Mo (4 at 2.74 to 2.77 and 4 at 3.16 to 3.21 Å), 2 W at 2.75 Å and 4 Nb (2 at 2.76 and 2 at 3.20 Å)"}, "lowest_mixture_of_other_formulas": [{"formula": "NbWMo2", "space_group": "Fm-3m", "share_of_atoms": 0.444, "formation_energy_eV_per_atom": -0.107, "structure_is_from": "OQMD"}, {"formula": "NbMo3", "space_group": "Fm-3m", "share_of_atoms": 0.333, "formation_energy_eV_per_atom": -0.089, "structure_is_from": "OQMD"}, {"formula": "NbMo7", "space_group": "P4/mmm", "share_of_atoms": 0.222, "formation_energy_eV_per_atom": -0.048, "structure_is_from": "OQMD"}], "energy_above_that_mixture_meV_per_atom": 19}, "notes_on_the_results": {"notes": ["The relaxed crystal is itself among the listed phases, one from Alexandria.", "No lower state came from starting with parallel spins."]}, "run_times": {"relaxation_and_ground_state": ["The learned potential PET-MAD, first guess at the structure, which DFT may not use (9 atoms): 10 s on 4 vCPUs (AMD EPYC).", "r²SCAN single point, 2 runs (9 atoms): 11 s (60 k-points, spin-polarised) and 15 s (243 k-points, light settings) on 4 vCPUs (AMD EPYC).", "r²SCAN single point, 3 runs (9 atoms): from 9 s to 10 s (both of those: 243 k-points, spin-polarised, light settings) on 16 vCPUs, summing to 29 s.", "r²SCAN relaxation, 2 runs (9 atoms, 6 steps): 16 s (256 k-points) and 21 s (588 k-points) on 16 vCPUs (AMD EPYC).", "r²SCAN single point with band energies (9 atoms, 320 k-points, bands at 465 k-points): 16 s on 16 vCPUs (AMD EPYC).", "r²SCAN single point with density of states (9 atoms, 144 k-points, 1,152-point k-mesh for the density of states): 10 s on 16 vCPUs (AMD EPYC).", "r²SCAN+SOC single point with density of states (9 atoms, 144 k-points, 1,152-point k-mesh for the density of states): 34 s on 16 vCPUs (AMD EPYC).", "Together these used 36 vCPU-minutes."]}}